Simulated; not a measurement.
{"formula": "Li4PaSe4", "space_group": "C2/m", "property": "orbital make-up of the electronic states", "method": {"name": "r²SCAN, with Löwdin's projections of the states", "program": "our DFT code", "known_error": "In our tests on 61 crystals, our DFT code and VASP agreed within 0.05 eV on a centre and 1 point on a share nine times in ten, but another choice of orbitals often changes a share by 10 to 60% of itself, and typically moves a centre by 0.1 eV, or by 0.3 for an early metal's d and 0.7 for a metal's p."}, "notes": ["Our DFT code projects the states on free atoms' orbitals, made orthogonal by Löwdin's method, and our own script averages over energy, so counts and shares are approximate.", "A shell's centre is the mean energy of the middle 80% of its filled states, over all its element's atoms, and its marks are the means around their 10% and 90% points. Its count includes its share of the bonds, so a formally empty shell has one too.", "Energies are from the valence-band top, and states are counted down to −12 eV, or −17 for Pa 6d and Se 4p. A shell may have gaps between its marks, so its centre is a mean and needn't be a level. Weight in a distant band can pull a mark far out, and the centre too.", "In reality the 5f states of Pa are much changed by spin–orbit coupling and by correlation, which are left out, so their figures are only a rough guide.", "The shares of the highest filled and the lowest empty state are means over any states that are degenerate with them. Those within 0.3 eV can differ, since a flatter band nearby can outweigh that state.", "The rest of the states lies in shells that aren't named, such as most elements' outer s, or in no orbital, as between the atoms. Most metals' empty p shells aren't projected on, so their neighbours' counts and shares take in part of that weight.", "The d shell of Pa is wide enough to take in part of the neighbours' states, so its weight in the filled states can be too high.", "These states are calculated without spin–orbit coupling, which would split Se 4p.", "The remaining notes are on the crystal's structure and ground state.", "Few compounds of Pa have been made, so a missing competing phase is likelier than usual.", "A partly filled 5f shell has several states in r²SCAN, and a calculation can end in one that is up to 0.1 eV per atom above the lowest, with another gap and another ranking of the magnetic orders. An order of the 5f electrons can distort a crystal far more here than it really does: in our tests it strained a cubic one by 3.5%.", "r²SCAN puts the filled 5f levels of protactinium too high and the empty ones too low, so the real gap may be much wider than r²SCAN's.", "With spin–orbit coupling a gap in r²SCAN is usually too narrow, so it needn't be nearer the real one than the gap without.", "r²SCAN can choose the wrong magnetic order, or give one to a crystal that really has none."], "caution": "The crystal's structure or ground state is in some doubt; see the notes after the results.", "structure": {"cell": {"a": 19.572, "b": 4.225, "c": 6.893, "beta": 125.46}, "sites": [["Li", "4i", 0.0925, -0.5, 0.5427], ["Li", "4i", 0.3112, 0, 0.6908], ["Pa", "2a", 0, 0, 0], ["Se", "4i", 0.1523, 0, 0.4665], ["Se", "4i", 0.4364, 0, 0.1382]], "relaxed_in": "r²SCAN", "starting_structure": "a calculated one from the Alexandria database"}, "values": {"filled_shells": {"Pa 6d": {"electrons_per_atom": 2.4, "centre_eV": null, "lower_mark_eV": null, "upper_mark_eV": -2.9}, "Pa 5f": {"electrons_per_atom": 1.8, "centre_eV": -1.04, "lower_mark_eV": -3.0, "upper_mark_eV": 0.0}, "Se 4p": {"electrons_per_atom": 4.9, "centre_eV": -3.03, "lower_mark_eV": -4.2, "upper_mark_eV": -2.1}}, "shares_within_0.3_eV_of_the_valence_band_top_percent": {"Pa 5f": 99, "Se 4p": 1}, "shares_within_0.3_eV_of_the_conduction_band_bottom_percent": {"Pa 5f": 85, "Pa 6d": 6, "Se 4p": 5, "the rest": 4}, "shares_of_the_highest_filled_state_percent": {"Pa 5f": 98, "Se 4p": 1}, "shares_of_the_lowest_empty_state_percent": {"Pa 5f": 78, "Pa 6d": 15, "Se 4p": 4, "the rest": 3}}, "ground_state": {"method": "r²SCAN", "program": "our DFT code", "energy_above_hull_meV_per_atom": 8, "magnetic_order": "antiferromagnetic"}, "notes_on_the_results": {"notes": ["Part of Pa 6d lies far down, among the s bands, which pull its lower mark down to −13.2 eV, and can pull its centre too, which comes out at −4.84 eV, so neither is given as a value.", "The remaining notes are on the crystal's structure and ground state.", "The crystal's relaxation moved far from the starting structure.", "The ground state's moments on protactinium are the spins alone, without the orbital moments that spin–orbit coupling brings. The real moments on protactinium, and their order, may be quite different, or they may vanish."]}, "run_times": {"this_property": ["Our DFT code, r²SCAN single point with density of states (18 atoms, 80 k-points, 448-point k-mesh for the density of states, spin-polarised): 3.0 min on 16 vCPUs (Intel Xeon)."]}}